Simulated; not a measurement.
{"formula": "Mg2VSbO6", "space_group": "R3", "property": "orbital make-up of the electronic states", "method": {"name": "r²SCAN, with Löwdin's projections of the states", "program": "our DFT code", "known_error": "In our tests on 61 crystals, our DFT code and VASP agreed within 0.05 eV on a centre and 1 point on a share nine times in ten, but another choice of orbitals often changes a share by 10 to 60% of itself, and typically moves a centre by 0.1 eV, or by 0.3 for an early metal's d and 0.7 for a metal's p."}, "notes": ["Our DFT code projects the states on free atoms' orbitals, made orthogonal by Löwdin's method, and our own script averages over energy, so counts and shares are approximate.", "A shell's centre is the mean energy of the middle 80% of its filled states, over all its element's atoms, and its marks are the means around their 10% and 90% points. Its count includes its share of the bonds, so a formally empty shell has one too.", "What a shell has below the lowest energy that is counted, as in the 2s bands of N, O and F, is left out, so its count can be short.", "Energies are from the valence-band top, and states are counted down to −12 eV, or −17 for Sb 5s. A shell may have gaps between its marks, so its centre is a mean and needn't be a level. Weight in a distant band can pull a mark far out, and the centre too.", "The shares of the highest filled and the lowest empty state are means over any states that are degenerate with them. Those within 0.3 eV can differ, since a flatter band nearby can outweigh that state.", "The rest of the states lies in shells that aren't named, such as most elements' outer s, or in no orbital, as between the atoms. Most metals' empty p shells aren't projected on, so their neighbours' counts and shares take in part of that weight.", "These states are calculated without spin–orbit coupling, which would split Sb 5p.", "The remaining notes are on the crystal's structure and ground state.", "r²SCAN can choose the wrong magnetic order, or give one to a crystal that really has none."], "caution": "The crystal's structure or ground state is in some doubt; see the notes after the results.", "structure": {"cell": {"a": 5.144, "c": 13.796}, "sites": [["Mg", "3a", 0, 0, 0], ["Mg", "3a", 0, 0, 0.4993], ["V", "3a", 0, 0, 0.209], ["Sb", "3a", 0, 0, 0.7066], ["O", "9b", 0.0401, 0.3523, 0.7761], ["O", "9b", 0.0418, 0.6838, 0.278]], "relaxed_in": "r²SCAN", "starting_structure": "a calculated one from the Alexandria database"}, "values": {"filled_shells": {"V 3d": {"electrons_per_atom": 3.1, "centre_eV": -2.29, "lower_mark_eV": -6.4, "upper_mark_eV": -0.1}, "Sb 5s": {"electrons_per_atom": 0.7, "centre_eV": -9.98, "lower_mark_eV": -10.1, "upper_mark_eV": -7.9}, "Sb 5p": {"electrons_per_atom": 1.1, "centre_eV": -6.79, "lower_mark_eV": -7.4, "upper_mark_eV": -5.0}, "O 2p": {"electrons_per_atom": 5.2, "centre_eV": -4.48, "lower_mark_eV": -7.1, "upper_mark_eV": -2.9}}, "shares_within_0.3_eV_of_the_valence_band_top_percent": {"V 3d": 80, "O 2p": 16, "Sb 5s": 1, "Sb 5p": 1, "the rest": 2}, "shares_within_0.3_eV_of_the_conduction_band_bottom_percent": {"V 3d": 84, "O 2p": 12, "Sb 5s": 1, "Sb 5p": 1, "the rest": 2}, "shares_of_the_highest_filled_state_percent": {"V 3d": 80, "O 2p": 18, "the rest": 2}, "shares_of_the_lowest_empty_state_percent": {"V 3d": 83, "O 2p": 10, "Sb 5s": 3, "Sb 5p": 1, "the rest": 4}}, "ground_state": {"method": "r²SCAN", "program": "our DFT code", "energy_above_hull_meV_per_atom": 85, "magnetic_order": "antiferromagnetic"}, "notes_on_the_results": {"notes": ["The remaining notes are on the crystal's structure and ground state.", "Without a U, the gap in r²SCAN of a compound with moments on an open d shell can be several times too narrow."]}, "run_times": {"this_property": ["Our DFT code, r²SCAN single point with density of states (20 atoms, 144 k-points, 880-point k-mesh for the density of states, spin-polarised): 2.0 min on 16 vCPUs (AMD EPYC)."]}}